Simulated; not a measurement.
{"formula": "Ba2Au3ZnGa4", "space_group": "P-4m2", "property": "Bader charges", "method": {"name": "r²SCAN, with Bader's analysis of the density", "program": "our DFT code", "known_error": "In our tests on over 100 crystals, our DFT code's and VASP's mean charges of an element differed by 0.01 e in the median, and by about 0.3 e at most, in perchlorates, where our DFT code's match a calculation with all the electrons."}, "notes": ["Sites are numbered by element in the order of the structure's list, and are given only where an element's atoms differ by 0.05 e or more.", "A Bader charge is not an oxidation state: in a salt it's usually smaller, and in an alloy it also counts how the atoms share the space.", "Our own script averages the atoms' charges, and gives any maximum of the density on a bond between two like atoms of a non-metal or metalloid to those atoms.", "Electrons between the atoms, as in an electride, count as an atom's unless the density has a maximum there.", "The values leave out spin–orbit coupling."], "structure": {"cell": {"a": 4.616, "c": 10.614}, "sites": [["Ba", "2g", 0, 0.5, 0.2494], ["Au", "1a", 0, 0, 0], ["Au", "2g", 0, 0.5, 0.6243], ["Zn", "1b", 0.5, 0.5, 0], ["Ga", "1c", 0.5, 0.5, 0.5], ["Ga", "1d", 0, 0, 0.5], ["Ga", "2g", 0, 0.5, 0.8767]], "relaxed_in": "r²SCAN", "starting_structure": "a calculated one from the Alexandria database"}, "values": {"mean_charges_e": {"Ba": 1.29, "Au": -1.08, "Zn": -0.1, "Ga": 0.18}, "charges_of_unlike_sites_e": {"Au1": -0.94, "Au2": -1.14, "Ga1": 0.33, "Ga2": 0.32, "Ga3": 0.04}, "mean_basin_volumes_Å3": {"Ba": 25.6, "Au": 27.5, "Zn": 19.0, "Ga": 18.4}}, "ground_state": {"method": "r²SCAN", "program": "our DFT code", "energy_above_hull_meV_per_atom": 32, "magnetic_order": "none"}, "run_times": {"this_property": ["Our DFT code, r²SCAN single point with Bader charges (10 atoms, 384 k-points): 36 s on 4 vCPUs (AMD EPYC)."]}}